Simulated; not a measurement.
{"formula": "Zn2TeSe", "space_group": "P-4m2", "property": "point defect", "of": {"defect": "interstitial H"}, "method": {"name": "HSE06 supercell at one k-point, with the atoms held where r²SCAN+rVV10 left them after a search in PBEsol, and corrected for its size", "program": "VASP 6.6.1, with our DFT code for the band gap and the permittivities, and pydefect 0.10.1 for the correction", "known_error": "Hydrogen's levels were 0.09 eV from measured ones on average in eight semiconductors."}, "notes": ["Charges from +1 to −1 were calculated, in a supercell of 48 atoms whose images lie 11.0 Å apart. There, at one mean-value k-point, away from Γ, VASP relaxed eleven defect structures with PBEsol, and then, with r²SCAN+rVV10, the best at each charge that the defect held. A relaxation stops, often at its first step in the second functional, once it is predicted to gain under 4 meV more in the first or 8 meV in the second, and that gain is counted. One that runs out of steps may have up to 50 meV left. The size correction (after Kumagai and Oba) uses a static permittivity of 9.9 to 10.1 by axis.", "Only its likeliest places were calculated, so a lower one may have been missed. Only the nearest neighbours are listed, so longer bonds may be left out.", "The remaining notes are on the crystal's structure and ground state.", "The gap in r²SCAN+rVV10 is typically 20 to 30% too narrow, by our tests.", "With spin–orbit coupling a gap in r²SCAN+rVV10 is usually too narrow, so it needn't be nearer the real one than the gap without."], "caution": "The crystal's structure or ground state is in some doubt; see the notes after the results.", "structure": {"cell": {"a": 4.152, "c": 5.847}, "sites": [["Zn", "2g", 0, 0.5, 0.2686], ["Te", "1a", 0, 0, 0], ["Se", "1c", 0.5, 0.5, 0.5]], "relaxed_in": "r²SCAN+rVV10", "starting_structure": "an ordered model of a disordered alloy, made by putting other elements into a structure from the Materials Project or the Crystallography Open Database and relaxing it with the learned potential PET-OMat"}, "values": {"host_band_gap_eV": 1.99, "stable_charges": [1, -1], "transition_levels": [{"charges": "+1/-1", "above_valence_band_eV": 1.27, "below_conduction_band_eV": 0.72}]}, "ground_state": {"method": "r²SCAN+rVV10", "program": "our DFT code", "energy_above_hull_meV_per_atom": 25, "magnetic_order": "none"}, "repeats": [{"of": "the study of a defect in HSE06", "report": ["Our DFT code repeated one HSE06 run for each charge that counts, on the structure that was picked from VASP's runs, with its own PAW files. Counting from the valence-band top, it has (+1/−1) at 1.26 eV (1.27 eV). VASP's values are in brackets. The gap, the step from the supercell's k-point to the true valence-band top and the permittivity weren't repeated. Our DFT code's orbitals weren't examined, so VASP's runs decide which states count."], "run_times": {"this_calculation": ["Our DFT code, HSE06 single point, 4 runs (1 k-point): from 64 s (49 atoms, charged cell) to 2.9 min (49 atoms, spin-polarised) on 16 vCPUs (AMD EPYC), summing to 6.2 min.", "pydefect, finite-size charge corrections, 2 runs: 2 s each on 4 vCPUs (Intel Xeon).", "Our DFT code, r²SCAN+rVV10 single point with band energies (4 atoms, 245 k-points, bands at 26 k-points): 8 s on 4 vCPUs (AMD EPYC).", "Together these used 1.7 vCPU-hours."]}}], "notes_on_the_results": {"notes": ["VASP then ran HSE06 on four of the defect's structures and on the perfect cell, with the atoms held. Those are the states that were stable in r²SCAN or might become so, and the hybrid hasn't tested any other charge. The valence-band top is the perfect cell's highest level, moved by r²SCAN's step from its k-point to the true top, and the gap of 2.0 eV is HSE06's by our DFT code. These values leave out spin–orbit coupling, which narrows the ground state's gap by 0.23 eV.", "As the Fermi level rises through the gap, the defect's charge goes from +1 to −1. (+1/−1) lies 1.27 eV above the valence-band top and 0.72 eV below the conduction-band bottom. It takes more than one electron at once (negative U), and there the charge 0 lies 0.64 eV higher.", "Counting from the valence-band top, the study from r²SCAN+rVV10's energies, in the same gap, has (+1/−1) at 1.13 eV.", "At a charge of +1, it has 1 Se at 1.49 Å, and one Zn atom has moved 0.8 Å away from it. At a charge of −1, it has 2 Zn at 1.76 Å.", "The remaining notes are on the crystal's structure and ground state.", "Another structure of this formula, one from Alexandria in space group I-42d, lies 11 meV per atom below the crystal."]}, "run_times": {"this_property": ["Our DFT code, r²SCAN single point, 2 runs (4 atoms): 8 s (96 k-points) and 14 s (392 k-points) on 4 vCPUs (Intel Xeon).", "Our DFT code, r²SCAN single point with band energies, 3 runs (4 atoms): from 7 s (96 k-points, bands at 3 k-points) to 19 s (96 k-points, bands at 78 k-points) on 4 vCPUs (Intel Xeon), summing to 35 s.", "Our DFT code, HSE06 single point with band energies (4 atoms, 108 k-points, bands at 1 k-point): 13 s on 16 vCPUs (AMD EPYC).", "Our DFT code, r²SCAN DFPT Γ-point phonons, permittivity and Born charges with their ground state (4 atoms, 150 k-points, 968-point k-mesh for the density and further k-points of its own for the field's response): 1.9 min on 4 vCPUs (Intel Xeon).", "pydefect, finite-size charge corrections, 17 runs: 2 to 3 s each on 4 vCPUs (Intel Xeon), summing to 36 s.", "Its runs, timed or not, include those on the perfect crystal, and the semilocal search for the defect's structures."]}}